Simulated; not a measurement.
{"fragment": "Mo(CO)", "formula": "MoCO", "face": "Mo(110)", "about": "Part of a network of reactions for the thermal atomic layer deposition of Mo on itself. The slab was cut from the crystal at rev-vdW-DF2's lattice (a = 3.149 Å), and is 6.7 Å thick, with its lowest 50% of atoms held. In rev-vdW-DF2's tests of this slab with Cl, CO and an adatom, a finer k-mesh than the energies' moved an energy of adsorption by up to 0.03 eV (1.5%), a wider cell (where the site was the same) by 0.02 eV (0.8%), and more held layers by 0.02 eV (0.9%), where the percentages are of those energies' mean size. ", "method": "Plane-wave PAW DFT. rev-vdW-DF2 made the structures and vibrations, from starts that learned potentials proposed, and r²SCAN+rVV10, optB88-vdW and RPBE are single points on those structures. optB88-vdW is close kin to rev-vdW-DF2, so their agreement shows little, and RPBE has no dispersion, so it binds large fragments too weakly. A star marks what is adsorbed. Each fragment is alone in its cell on a clean face, where a film that grows is crowded and rough. Energies are electronic, with no zero-point energy unless they say so. The slab is Mo64, with its lowest 32 atoms held, in a cell of 1.12 nm² by 22.5 Å, with a dipole correction. Its k-mesh is 2×2 shifted for structures and 3×3 for energies, which are extrapolated from a Gaussian smearing of 0.2 eV. Each energy had a search for lower electronic states. rev-vdW-DF2's also tested for a magnet, and the other methods have spin only where it found one. Free molecules and solids were relaxed in rev-vdW-DF2 too, in cells and meshes of their own, and each method has one cutoff for them and the slab. Atoms count as bonded within 1.22 times the sum of their covalent radii plus 0.1 Å, and hollows of different stacking aren't told apart. Wavenumbers are with the slab held still, so by the reduced mass the stretch of a bond to one of its atoms is too low, by up to about half where that atom is much the lighter.", "search": "The learned potential PET-MAD relaxed 48 starts, which were made by docking it at random sites. It then tried 32 changes to the lowest. Another learned potential relaxed 48 more starts. DFT relaxed 4 of the proposed structures.", "known_errors": ["Against 9 binding energies of H, O and small molecules on Ru, Rh and Ir, derived from measurements, the mean absolute error was 0.33 eV (29% of the mean size) in rev-vdW-DF2, 0.49 (43%) in r²SCAN+rVV10, 0.33 (29%) in optB88-vdW and 0.29 (25%) in RPBE. In rev-vdW-DF2, all of them were too strong. RPBE's error is mostly that of NH₃ and two alkanes, which it binds too weakly or not at all. In rev-vdW-DF2, 7 differences between them of over 0.2 eV (0.61 on average) were 25% off, and 100% had the right sign. So rev-vdW-DF2 missed our pass mark (0.2 eV and 25%, with differences under 50% off and 85% right in sign). Trends between faces are barely tested. No measured case had a halogen, a precursor or a large ligand, or was on Mo or a compound.", "In all 26 whole reactions that were checked against tabulated enthalpies (of metal halides, carbonyls and RuO₄), all four methods put the way from the gaseous precursor to the film too far uphill, by a mean 1.6 to 1.9 eV a molecule (47% to 57% of the mean size). Their spread doesn't show this error, and how it's shared among the steps is unknown.", "A random 75 early fragments were searched again, about three times as hard and from another seed. In rev-vdW-DF2 that found a state over 0.1 eV lower (3% of a mean formation energy) in 6 of them, by at most 0.8 eV. The larger ones among them had had about 50 to 65 starts on PET-MAD, where later ones have 112."], "formation_energy_eV": {"reaction": "Mo(solid) + CH4(g) + H2O(g) → Mo(CO)* + 3 H2(g)", "rev-vdW-DF2": 1.69, "r²SCAN+rVV10": 1.91, "optB88-vdW": 1.59, "RPBE": 2.15, "range": "0.56 eV, 31% of their mean size (0.32 eV without RPBE)", "signs": "agree"}, "in_rev-vdW-DF2": {"bonded": "Mo to 4 Mo; C to 3 Mo; O to 1 Mo", "bonds_to_the_slab_Å": {"Mo1–Mo(s)": [2.41, 2.45, 2.88, 3.0], "C2–Mo(s)": [2.12, 2.28, 2.33], "O3–Mo(s)": [2.09]}, "own_bonds_Å": {"Mo1–C2": 2.09, "C2–O3": 1.31}, "bader_charge_e": -0.94, "bader_charges_e": {"Mo1": 0.24, "C2": -0.11, "O3": -1.06}, "work_function_eV": {"clean": 4.84, "with_it": 4.59}, "d_band_centre_of_the_bonded_atoms_when_clean_eV": -0.21, "largest_move_of_a_slab_atom_Å": 0.19, "wavenumbers_cm-1": "92 128 160 203 306 355 381 441 1171", "poses_and_their_eV_above_it_on_the_structures_mesh": [["Mo to 4 Mo; C to 3 Mo; O to 1 Mo", 0.0], ["Mo to 4 Mo; C to 3 Mo; O to 2 Mo", 0.03], ["Mo to 4 Mo; C to 3 Mo; O to 1 Mo", 0.59]], "structure_Å": "Mo1 0.00 0.00 1.91; C2 0.54 -1.99 1.57; O3 0.34 -3.14 2.16; Mo(s) -1.01 -1.15 0.04; Mo(s) -1.89 1.41 0.05; Mo(s) 1.85 -1.23 0.07; Mo(s) 0.89 1.34 0.07; Mo(s) -0.02 -3.71 0.18"}, "run_times": ["a search for a fragment's poses with the learned potential PET-MAD (67 atoms): 124 s on 16 vCPUs (AMD EPYC).", "relaxations with a learned potential, and not DFT (67 atoms): 13 s on one shared H100.", "rev-vdW-DF2 relaxation of a slab, 5 runs (64 to 67 atoms): 29 to 118 s each on 16 vCPUs (AMD EPYC).", "rev-vdW-DF2 single point on a slab, with a search for lower electronic states, 4 runs (64 to 67 atoms): 19 to 242 s each on 16 vCPUs (AMD EPYC).", "r²SCAN+rVV10 single point on a slab, with a search for lower electronic states, 2 runs (64 to 67 atoms): 118 to 123 s each on 16 vCPUs (AMD EPYC).", "optB88-vdW single point on a slab, with a search for lower electronic states, 2 runs (64 to 67 atoms): 36 to 37 s each on 16 vCPUs (AMD EPYC).", "RPBE single point on a slab, with a search for lower electronic states, 2 runs (64 to 67 atoms): 32 to 36 s each on 16 vCPUs (AMD EPYC).", "rev-vdW-DF2 force constants of an adsorbate by finite differences in the DFT code (67 atoms): 219 s on 16 vCPUs (AMD EPYC)."]}